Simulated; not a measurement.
{"formula": "La4IrPd", "space_group": "P2_1/m", "property": "Bader charges", "method": {"name": "r²SCAN, with Bader's analysis of the density", "program": "our DFT code", "known_error": "In our tests on over 100 crystals, our DFT code's and VASP's mean charges of an element differed by 0.01 e in the median, and by about 0.3 e at most, in perchlorates, where our DFT code's match a calculation with all the electrons."}, "notes": ["Sites are numbered by element in the order of the structure's list, and are given only where an element's atoms differ by 0.05 e or more.", "A Bader charge is not an oxidation state: in a salt it's usually smaller, and in an alloy it also counts how the atoms share the space.", "Our own script averages the atoms' charges, and gives any maximum of the density on a bond between two like atoms of a non-metal or metalloid to those atoms.", "Electrons between the atoms, as in an electride, count as an atom's unless the density has a maximum there.", "The values leave out spin–orbit coupling."], "structure": {"cell": {"a": 6.607, "b": 7.081, "c": 8.05, "beta": 107.97}, "sites": [["La", "2e", 0.0593, 0.25, 0.3954], ["La", "2e", 0.0622, 0.25, 0.8836], ["La", "4f", 0.4949, 0.0022, 0.2607], ["Ir", "2e", 0.7459, 0.25, 0.5617], ["Pd", "2e", 0.7297, 0.25, 0.0573]], "relaxed_in": "r²SCAN", "starting_structure": "a calculated one from the Alexandria database"}, "values": {"mean_charges_e": {"La": 0.99, "Ir": -2.2, "Pd": -1.76}, "charges_of_unlike_sites_e": {"La1": 1.06, "La2": 1.03, "La3": 0.94}, "mean_basin_volumes_Å3": {"La": 27.8, "Ir": 34.4, "Pd": 33.4}}, "ground_state": {"method": "r²SCAN", "program": "our DFT code", "energy_above_hull_meV_per_atom": 35, "magnetic_order": "none"}, "run_times": {"this_property": ["Our DFT code, r²SCAN single point with Bader charges (12 atoms, 252 k-points): 26 s on 16 vCPUs (AMD EPYC)."]}}